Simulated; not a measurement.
{"formula": "Mg3HgS4", "space_group": "P-43m", "property": "point defect", "of": {"defect": "F on S's site"}, "method": {"name": "HSE06 supercell at one k-point, with the atoms held where r²SCAN left them after a search in PBEsol, and corrected for its size", "program": "VASP 6.6.1, with our DFT code for the band gap and the permittivities, and pydefect 0.10.1 for the correction"}, "notes": ["Charges from +1 to −1 were calculated, in a supercell of 48 atoms whose images lie 9.9 Å apart. There, at one mean-value k-point, away from Γ, VASP relaxed twelve defect structures with PBEsol, and then, with r²SCAN, the best at each charge that the defect held. A relaxation stops, often at its first step in the second functional, once it is predicted to gain under 4 meV more in the first or 8 meV in the second, and that gain is counted. One that runs out of steps may have up to 50 meV left. The size correction (after Kumagai and Oba) uses a static permittivity of 8.5.", "Only the nearest neighbours are listed, so longer bonds may be left out.", "The remaining notes are on the crystal's structure and ground state.", "The gap in r²SCAN is typically 20 to 30% too narrow, by our tests."], "caution": "Some of these results are doubtful; see the notes after them.", "structure": {"cell": {"a": 5.724}, "sites": [["Mg", "3c", 0, 0.5, 0.5], ["Hg", "1a", 0, 0, 0], ["S", "4e", 0.2587, 0.2587, 0.2587]], "relaxed_in": "r²SCAN", "starting_structure": "a calculated one, made by putting other elements into a structure from the Materials Project or the Crystallography Open Database and relaxing it with the learned potential PET-OMat"}, "values": {"host_band_gap_eV": 2.98, "stable_charges": [1, -1], "transition_levels": [{"charges": "+1/-1", "above_valence_band_eV": 2.39, "below_conduction_band_eV": 0.59}]}, "ground_state": {"method": "r²SCAN", "program": "our DFT code", "energy_above_hull_meV_per_atom": 34, "magnetic_order": "none"}, "notes_on_the_results": {"notes": ["VASP then ran HSE06 on four of the defect's structures and on the perfect cell, with the atoms held. Those are the states that were stable in r²SCAN or might become so, and the hybrid hasn't tested any other charge. The valence-band top is the perfect cell's highest level, moved by r²SCAN's step from its k-point to the true top, and the gap of 3.0 eV is HSE06's by our DFT code. These values leave out spin–orbit coupling, which narrows the ground state's gap by 0.02 eV.", "As the Fermi level rises through the gap, the defect's charge goes from +1 to −1. (+1/−1) lies 2.39 eV above the valence-band top and 0.59 eV below the conduction-band bottom. It takes more than one electron at once (negative U), and there the charge 0 lies 0.32 eV higher.", "Counting from the valence-band top, the study from r²SCAN's energies, in the same gap, has (+1/−1) at 2.25 eV.", "At a charge of +1, it has 3 Mg at 2.15 Å, where S had 3 Mg at 2.45 Å and 1 Hg at 2.57 Å (of which 1 Hg is now 3.75 Å away), and lies 0.5 Å off the site. At a charge of −1, it has 2 Mg at 1.89 Å, where S had 3 Mg at 2.45 Å and 1 Hg at 2.57 Å (of which 1 Mg is now 3.55 Å away and 1 Hg is now 2.98 Å away), and lies 1.4 Å off the site, and one Hg atom has moved 1.2 Å towards the defect's site.", "HSE06 often makes so wide a gap too narrow, by a few tenths of an eV or, in the widest, by over 2 eV, so levels may lie further from one edge or both than is given, and one just inside the true gap may be missed.", "Another form of this crystal is 4 meV per atom lower, so this one may be unstable to a distortion that this supercell can't hold."], "on_the_method": {"known_error": "Twenty donors' levels were 0.13 eV from measured ones on average, but the eight deeper than 0.1 eV were 0.3 off and the worst 1.2."}}, "run_times": {"this_property": ["Our DFT code, r²SCAN single point (8 atoms, 54 k-points): 3 s on 4 vCPUs (AMD EPYC 9R45).", "Our DFT code, HSE06 single point with band energies (8 atoms, 54 k-points, bands at 2 k-points): 20 s on 16 vCPUs (AMD EPYC).", "Our DFT code, r²SCAN single point with band energies (8 atoms, 5×5×5 k-mesh, bands at 4 k-points): 5 s on 4 vCPUs (Intel Xeon 6975P-C).", "Our DFT code, r²SCAN DFPT Γ-point phonons, permittivity and Born charges with their ground state (8 atoms, 5×5×5 k-mesh, further k-points of its own for the field's response): 23 s on 16 vCPUs (AMD EPYC).", "pydefect, finite-size charge corrections, 16 runs: 2 s each on 4 vCPUs, summing to 32 s.", "Its runs, timed or not, include those on the perfect crystal, and the semilocal search for the defect's structures."]}}